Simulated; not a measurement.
{"formula": "La2MgNi3Ge4", "space_group": "P-4m2", "property": "orbital make-up of the electronic states", "method": {"name": "r²SCAN, with Löwdin's projections of the states", "program": "our DFT code", "known_error": "In our tests on 61 crystals, our DFT code and VASP agreed within 0.05 eV on a centre and 1 point on a share nine times in ten, but another choice of orbitals often changes a share by 10 to 60% of itself, and typically moves a centre by 0.1 eV, or by 0.3 for an early metal's d and 0.7 for a metal's p."}, "notes": ["Our DFT code projects the states on free atoms' orbitals, made orthogonal by Löwdin's method, and our own script averages over energy, so counts and shares are approximate.", "A shell's centre is the mean energy of the middle 80% of its filled states, over all its element's atoms, and its marks are the means around their 10% and 90% points. Its count includes its share of the bonds, so a formally empty shell has one too.", "Energies are from the Fermi level, and states are counted down to −12 eV, or −17 for La 5d, Ge 4s and Ge 4p. A shell may have gaps between its marks, so its centre is a mean and needn't be a level. Weight in a distant band can pull a mark far out, and the centre too.", "Densities of states are of both spins, and are converged to about 5%, except beside narrow peaks and in dips. Those at the Fermi level are averaged over about 0.1 eV, so beside a steep edge they take in its tail.", "The rest of the states lies in shells that aren't named, such as most elements' outer s, or in no orbital, as between the atoms. Most metals' empty p shells aren't projected on, so their neighbours' counts and shares take in part of that weight.", "The d shell of La is wide enough to take in part of the neighbours' states, so its weight in the filled states and at the Fermi level can be too high.", "The f shell of La is empty in the free atom, so its count is mixed in from other states, and its weight in the filled states and at the Fermi level depends much on the projection."], "structure": {"cell": {"a": 4.219, "c": 10.216}, "sites": [["La", "2g", 0, 0.5, 0.2631], ["Mg", "1a", 0, 0, 0], ["Ni", "1b", 0.5, 0.5, 0], ["Ni", "2g", 0, 0.5, 0.6139], ["Ge", "1c", 0.5, 0.5, 0.5], ["Ge", "1d", 0, 0, 0.5], ["Ge", "2g", 0, 0.5, 0.8509]], "relaxed_in": "r²SCAN", "starting_structure": "a calculated one from the Alexandria database"}, "values": {"filled_shells": {"La 5d": {"electrons_per_atom": 2.3, "centre_eV": -2.66, "lower_mark_eV": -8.2, "upper_mark_eV": -0.4}, "La 4f": {"electrons_per_atom": 0.2, "centre_eV": -1.69, "lower_mark_eV": -5.1, "upper_mark_eV": -0.2}, "Ni 3d": {"electrons_per_atom": 8.9, "centre_eV": -1.86, "lower_mark_eV": -3.2, "upper_mark_eV": -0.8}, "Ge 4s": {"electrons_per_atom": 1.4, "centre_eV": -8.68, "lower_mark_eV": -10.5, "upper_mark_eV": -4.8}, "Ge 4p": {"electrons_per_atom": 3.1, "centre_eV": -2.85, "lower_mark_eV": -6.3, "upper_mark_eV": -0.7}}, "states_at_the_fermi_level_per_eV_per_atom": 0.45, "mean_states_per_eV_per_atom_in_ranges_from_the_fermi_level": {"−1.5 to 0 eV": 0.95, "−0.3 to 0 eV": 0.52, "0 to 0.3 eV": 0.44, "0 to 1.5 eV": 0.33}, "shares_at_the_fermi_level_percent": {"Ni 3d": 38, "Ge 4p": 29, "La 5d": 20, "La 4f": 4, "Ge 4s": 4, "the rest": 6}, "states_at_the_fermi_level_per_eV_per_atom_of_its_element": {"La 5d": 0.46, "La 4f": 0.085, "Ni 3d": 0.57, "Ge 4s": 0.042, "Ge 4p": 0.32}}, "ground_state": {"method": "r²SCAN", "program": "our DFT code", "energy_above_hull_meV_per_atom": 33, "magnetic_order": "none"}, "notes_on_the_results": {"notes": ["Within 1.5 eV of the Fermi level the density of states, per eV and atom and averaged over about 0.1 eV, is highest (1.51) at −1.15 eV. It stays above half of that from −2.93 to −0.53 eV, which reaches beyond those 1.5 eV. Within 1.5 eV of the Fermi level it is lowest (0.24) at +1.15 eV."]}, "run_times": {"this_property": ["Our DFT code, r²SCAN single point with density of states (10 atoms, 324 k-points, 1,792-point k-mesh for the density of states): 33 s on 16 vCPUs (AMD EPYC)."]}}